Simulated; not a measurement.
{"formula": "CuGaSe2", "space_group": "I-42d", "property": "relaxed structure and ground state", "method": {"name": "optB88-vdW", "program": "VASP 6.6.1", "in_general": "The crystal is relaxed with density functional theory in VASP, a plane-wave PAW code, using optB88-vdW, a nonlocal van der Waals functional, with spin. DFT starts from a learned potential's guess (PET-MAD or PET-OMat) where that lies near the starting structure, and from the starting structure too where the guess goes far. A few collinear magnetic orders are tried wherever a moment survives, and the relaxation keeps the starting symmetry unless such an order lowers it. All this is at 0 K, for perfectly ordered crystals, without zero-point energy, spin–orbit coupling or a Hubbard U. VASP gives the energies, forces and stresses, and our own optimiser moves the atoms and the cell, with the stress corrected for the finite cutoff."}, "structure": {"cell": {"a": 5.677, "c": 11.255}, "sites": [["Cu", "4a", 0, 0, 0], ["Ga", "4b", 0, 0, 0.5], ["Se", "8d", 0.244, 0.25, 0.125]], "relaxed_in": "optB88-vdW", "starting_structure": "a measured one from the Crystallography Open Database", "before_relaxation": {"space_group": "I-42d", "cell": {"a": 5.619, "c": 11.026}, "sites": [["Cu", "4a", 0, 0, 0], ["Ga", "4b", 0, 0, 0.5], ["Se", "8d", 0.2506, 0.25, 0.125]]}}, "values": {"volume_Å3_per_atom": 22.67, "density_g_per_cm3": 5.33, "formation_energy_eV_per_atom": -0.474, "band_gap_eV": 0.0, "magnetic_order": "none"}, "measured": ["Measured at 293 K: a = 5.619 Å and c = 11.026 Å (Souilah et al., Journal of Solid State Chemistry, 2010; COD 1563485). The relaxed volume is 4.2% larger. In the measured cell, the relaxed fractional coordinates put every atom within 0.04 Å of its measured place."], "notes_on_the_results": {"notes": ["Relaxed CuGaSe₂: space group I-42d, 8 atoms in the primitive cell, 22.67 Å³ per atom, 5.33 g/cm³", "Neighbours: Cu has 4 Se at 2.43 Å [CuSe₄ tetrahedron]. Ga has 4 Se at 2.47 Å [GaSe₄ tetrahedron]. Se has 2 Cu at 2.43 Å and 2 Ga at 2.47 Å. The shortest Cu–Cu distance is 4.00 Å, Cu–Ga 4.00 Å and Ga–Ga 4.00 Å.", "Formation energy: −0.474 eV per atom, from fcc Cu (space group Fm-3m), α-Ga (space group Cmce) and trigonal Se (space group P3_121).", "Magnetism: no moments. No lower state came from starting with parallel spins.", "Band gap (optB88-vdW): none, or under 0.05 eV, as the valence and conduction bands touch or nearly do. They are at most 0.01 eV apart, and the search goes no further. The density of states at the Fermi level, averaged over about 0.1 eV, is under 0.02 per eV per atom."]}, "run_times": {"this_calculation": ["VASP, optB88-vdW single point, 4 runs (8 atoms): from 35 s (147 k-points, light settings) to 64 s (147 k-points, spin-polarised, light settings) on 16 vCPUs (AMD EPYC), summing to 3.1 min.", "The learned potential PET-OMat, finite-difference Hessian to precondition DFT's relaxation (8 atoms): 9 s on 4 vCPUs (AMD EPYC).", "VASP, optB88-vdW relaxation (8 atoms, 147 k-points, 3 steps): 1.8 min on 16 vCPUs (AMD EPYC).", "VASP, optB88-vdW single point with band energies (8 atoms, 245 k-points, bands at 322 k-points): 3.2 min on 16 vCPUs (AMD EPYC).", "Together these used 2.2 vCPU-hours."]}}